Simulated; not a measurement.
{"formula": "LuHCl2", "space_group": "P6_3/mmc", "property": "refractive index and optical absorption", "method": {"name": "r²SCAN+rVV10 by independent particles, moved to HSE06's gap, without excitons, local fields, phonons or spin–orbit coupling", "program": "dft", "known_error": "In our tests on 54 crystals with direct gaps over 1.2 eV, it missed the refractive index measured below the gap by 3% on average, while Abbe numbers were about a quarter too high, and absorption near the edge was often only half the measured."}, "notes": ["Local fields would lower the index and the absorption most for light polarised perpendicular to its layers. In our tests on four layered semiconductors, that index less the one within the layers was 0.2 to 0.6 too high, so a large birefringence may be half the real one, and a small one many times too small or of the wrong sign.", "The onsets rest on HSE06's gap, which is too narrow in such halides, and leave out excitons, which lower a real edge and so take back part of that error. In our tests on five, that gap lay from 1.5 eV under the measured edge of absorption to 0.3 above it.", "The remaining notes are on the crystal's structure and ground state.", "The gap of a halide in r²SCAN+rVV10 is typically 25 to 35% too narrow, by our tests."], "values": {"refractive_index_at_long_wavelengths": 1.98, "electronic_permittivity": 3.92, "refractive_index_at_589_nm": 2.02, "refractive_index_at_589_nm_by_polarisation": {"across c": 2.06, "along c": 1.95}, "birefringence_at_long_wavelengths": 0.099, "birefringence_at_589_nm": 0.111, "abbe_number": 36, "onset_of_direct_absorption_at_1_per_μm_eV": 5.56, "onset_above_band_gap_eV": 0.16, "onset_of_direct_absorption_at_10_per_μm_eV": 5.7, "direct_absorption_at_589_nm_per_μm": 0, "efficiency_of_an_ideal_solar_cell_0.5_μm_thick_by_direct_absorption_percent": 0.0}, "structure": {"cell": {"a": 3.615, "c": 12.968}, "sites": [["Lu", "2b", 0, 0, 0.25], ["H", "2c", "1/3", "2/3", 0.25], ["Cl", "4f", "1/3", "2/3", 0.6158]], "relaxed_in": "r²SCAN+rVV10", "starting_structure": "a calculated one from the Alexandria database"}, "ground_state": {"method": "r²SCAN+rVV10", "program": "dft", "energy_above_hull_meV_per_atom": 0, "magnetic_order": "none"}, "notes_on_the_results": {"notes": ["Every transition is moved up by 0.79 eV, which makes the least direct gap 5.39 eV, as in HSE06. That is also its band gap.", "The transition across r²SCAN+rVV10's least direct gap, at Γ, is forbidden or nearly so: its Kane energy 2|p|²/m is under 0.01 eV. The first transition at that point whose mean Kane energy is 1 eV or more lies 0.18 eV higher.", "Some polarisation reaches 1 per μm at 5.55 eV, and at 5.81 eV all of them do, a spread of 0.26 eV. By axis, it is first reached at 5.55 eV across c and 5.81 eV along c.", "Up to 12 eV, the mean ε₂, smoothed by 0.1 eV, has peaks of 3.0 at 6.0 eV, 6.4 at 7.5 eV, 5.7 at 8.1 eV and 7.5 at 9.8 eV."]}, "run_times": {"this_property": ["HSE06 single point with band energies (8 atoms, 50 k-points, bands at 1 k-point): 5 s on 16 vCPUs (AMD EPYC).", "r²SCAN+rVV10 single point with independent-particle optics (8 atoms, 192 k-points, 80 bands, k·p interpolation between the k-points): 44 s on 4 vCPUs (Intel Xeon).", "r²SCAN+rVV10 single point with independent-particle optics (8 atoms, 192 k-points, 1 k-point for the optics, 28 empty bands): 22 s on 4 vCPUs (Intel Xeon).", "Together these used 5.7 vCPU-minutes."]}}